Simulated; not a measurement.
{"formula": "Sc2Se3", "space_group": "R-3", "property": "elastic stiffness", "method": {"name": "r²SCAN, from the stresses under strains of about 1% with the atoms relaxed, at 0 K", "program": "dft", "known_error": "In our tests of r²SCAN on semiconductors and insulators without moments, the bulk modulus was typically 6% from the measured one (167 crystals), and the shear modulus 4%, mostly too high (57)."}, "notes": ["The constants are the independent ones, in Voigt's notation, with x along a and y in the plane of a and b.", "The first three moduli are a polycrystal's, as Hill's means of Reuss's and Voigt's bounds, and they give the sound speeds and the Debye temperature. The hydrostatic bulk modulus is a single crystal's, in the limit of zero pressure. The minimum conductivity is Cahill's estimate of what vibrations alone would carry in the same solid fully disordered, at high temperature, and isn't the crystal's.", "An elastically stable crystal can still have unstable vibrations.", "The remaining notes are on the crystal's structure and ground state.", "The gap in r²SCAN is typically 20 to 30% too narrow, by our tests."], "caution": "The crystal's structure or ground state is in some doubt; see the notes after the results.", "values": {"bulk_modulus_GPa": 54.3, "shear_modulus_GPa": 34.1, "young_modulus_GPa": 84.6, "poisson_ratio": 0.24, "elastically_stable": true, "elastic_constants_GPa": {"C11": 103, "C12": 30.2, "C13": 31.9, "C33": 94.6, "C44": 32.7, "C14": -0.8, "C15": 0.1}, "density_g_per_cm3": 4.4, "hydrostatic_bulk_modulus_GPa": 54.3, "bulk_modulus_bounds_GPa": [54.3, 54.3], "shear_modulus_bounds_GPa": [34.1, 34.2], "universal_anisotropy_index": 0.02, "bulk_over_shear_modulus": 1.59, "young_moduli_along_x_y_z_GPa": [88.3, 88.3, 79.3], "linear_compressibilities_along_x_y_z_per_TPa": [5.92, 5.92, 6.58], "longitudinal_sound_speed_km_per_s": 4.76, "transverse_sound_speed_km_per_s": 2.78, "mean_sound_speed_km_per_s": 3.09, "debye_temperature_K": 316, "minimum_lattice_thermal_conductivity_W_per_m_K": 0.68}, "measured": ["Measured on Sc2Se3 (Sc2S3 type, orthorhombic, Fddd): density 4.55 g/cm³ (298 K)."], "structure": {"cell": {"a": 6.688, "c": 19.092}, "sites": [["Sc", "3a", 0, 0, 0], ["Sc", "3b", 0, 0, 0.5], ["Sc", "6c", 0, 0, 0.1778], ["Se", "18f", 0.0086, 0.3516, 0.7531]], "relaxed_in": "r²SCAN", "starting_structure": "a calculated one from the Open Quantum Materials Database"}, "ground_state": {"method": "r²SCAN", "program": "dft", "energy_above_hull_meV_per_atom": 18, "magnetic_order": "none"}, "notes_on_the_results": {"notes": ["The remaining notes are on the crystal's structure and ground state.", "The crystal lies 18 meV per atom above another structure of this formula, one from the Materials Project in space group Fddd."]}, "run_times": {"this_property": ["r²SCAN relaxation in a fixed cell for the elastic constants, 5 runs (10 atoms, 98 k-points): from 8 s (2 steps) to 24 s (4 steps) on 16 vCPUs (AMD EPYC), summing to 89 s."]}}